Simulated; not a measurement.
{"formula": "Os2Si3", "space_group": "Pbcn", "property": "relaxed structure and ground state", "method": {"name": "rVV10", "program": "VASP 6.6.1", "in_general": "The crystal is relaxed with density functional theory in VASP, a plane-wave PAW code, using rVV10, a nonlocal van der Waals functional, with spin. DFT starts from a learned potential's guess (PET-MAD or PET-OMat) where that lies near the starting structure, and from the starting structure too where the guess goes far. A few collinear magnetic orders are tried wherever a moment survives, and the relaxation keeps the starting symmetry unless such an order lowers it. All this is at 0 K, for perfectly ordered crystals, without zero-point energy, spin–orbit coupling or a Hubbard U. VASP gives the energies, forces and stresses, and our own optimiser moves the atoms and the cell, with the stress corrected for the finite cutoff."}, "structure": {"cell": {"a": 11.337, "b": 9.09, "c": 5.669}, "sites": [["Os", "4c", 0, 0.0379, 0.25], ["Os", "4c", 0, 0.5764, 0.25], ["Os", "8d", 0.2449, 0.1869, 0.2391], ["Si", "8d", 0.0738, 0.205, 0.9434], ["Si", "8d", 0.1319, 0.3954, 0.397], ["Si", "8d", 0.1812, 0.0637, 0.592]], "relaxed_in": "rVV10", "starting_structure": "a calculated one from the Materials Project", "before_relaxation": {"space_group": "Pbcn", "cell": {"a": 11.195, "b": 8.966, "c": 5.598}, "sites": [["Os", "4c", 0, 0.0371, 0.25], ["Os", "4c", 0, 0.577, 0.25], ["Os", "8d", 0.2448, 0.1872, 0.2374], ["Si", "8d", 0.0745, 0.2043, 0.9418], ["Si", "8d", 0.1312, 0.3951, 0.397], ["Si", "8d", 0.1809, 0.0633, 0.5894]]}}, "values": {"volume_Å3_per_atom": 14.6, "density_g_per_cm3": 10.57, "formation_energy_eV_per_atom": -0.306, "band_gap_eV": 0.83, "least_direct_gap_eV": 0.86, "magnetic_order": "none"}, "notes_on_the_results": {"notes": ["Relaxed Os₂Si₃: space group Pbcn, 40 atoms in the primitive cell, 14.60 Å³ per atom, 10.57 g/cm³", "Neighbours: Os1 has 8 Si at 2.42 to 2.83 Å and 4 Os (2 at 2.92 and 2 at 3.09 Å). Os2 has 6 Si (2 at 2.37, 2 at 2.42 and 2 at 2.51 Å) and 4 Os (2 at 3.06 and 2 at 3.16 Å). Os3 has 7 Si at 2.40 to 2.57 Å and 4 Os (3 at 3.06 and 1 at 3.09 Å). Si1 has 5 Os at 2.42 to 2.60 Å and 3 Si (1 at 2.66, 1 at 2.76 and 1 at 2.86 Å). Si2 has 4 Os at 2.37 to 2.51 Å and 2 Si at 2.76 and 2.84 Å. Si3 has 5 Os at 2.40 to 2.83 Å and 4 Si at 2.66 to 2.86 Å.", "Formation energy: −0.306 eV per atom, from hcp Os (space group P6_3/mmc) and Si (space group Fd-3m).", "Magnetism: no moments survive from a start with parallel spins.", "Band gap (rVV10): 0.83 eV, indirect, from a point near k = (0, 0, 0.4) to Γ. The least direct gap is 0.86 eV, at Γ. Here k is in the reciprocal axes of the conventional cell."]}, "run_times": {"this_calculation": ["The learned potential PET-MAD, first guess at the structure, which DFT may not use (40 atoms): 28 s on 4 vCPUs (AMD EPYC).", "VASP, rVV10 single point, 2 runs (40 atoms): 3.0 min (8 k-points, spin-polarised, light settings) and 4.2 min (32 k-points) on 32 vCPUs (AMD EPYC).", "The learned potential PET-OMat, finite-difference Hessian to precondition DFT's relaxation (40 atoms): 10 s on 4 vCPUs (Intel Xeon).", "VASP, rVV10 relaxation (40 atoms, 16 k-points, 4 steps): 9.1 min on 32 vCPUs (AMD EPYC).", "VASP, rVV10 single point with band energies (40 atoms, 32 k-points, bands at 90 k-points): 11 min on 32 vCPUs (Intel Xeon).", "Together these used 15 vCPU-hours."]}}